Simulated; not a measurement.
{"material": "P4/mmm TaRu(101) on Fddd TiSi₂(111)", "family": "joints between two conductors", "design": {"substrate": "TiSi2", "film": "TaRu", "fit": 1}, "method": "One abrupt interface between two stoichiometric slabs in vacuum, at 0 K, with the film strained to the substrate. Indices are on the axes of each space group's standard setting. Each crystal was relaxed beforehand in r²SCAN+rVV10 in VASP. The learned potential PET-MAD ranked its faces and endings, and with D3 chose the arrangement, and but for magnetic metals and some other magnets set the film's thinning and inner displacements and each slab's far face, which DFT holds as they are. r²SCAN+rVV10 in our DFT code (PAW, 480 eV, dipole correction) relaxed up to 6 Å on each side of the interface, and the same atoms of each slab alone, for up to three pairs of endings. The values are those of the pair with the highest work of separation less the cost of its two cuts, which is the potential's less what the bare slabs gain in DFT.", "check_against_measurements": {"summary": "The works were compared with published values for 30 pairs. The 6 pairs of solid elements, whose values rest on estimated surface energies, were 0.27 J/m² off (root mean square), but the 24 of a metal on a carbide, nitride or boride, mostly measured as liquid drops and then raised by 28% (the median by which the solid metals' calculated surface energies exceed their liquids' measured surface tensions), were 1.3 J/m² too high on average, and their differences hardly beat predicting none (1.15 against 1.26 J/m²). The work functions of 41 faces, nearly all of elements, were 0.31 eV off, and 0.11 eV too low on average. Works between other compounds, and the distance, are unchecked. About a fifth of the library was added after this comparison: most of its magnets, ordered alloys and semimetals, every crystal of over 24 atoms, and those with Pr, Nd or a noble gas.", "properties": {"work of separation": {"bar": "missed, with an error in a change of 1.18 J/m², against a bar of 0.45 and 1.44 for predicting no change", "least_change_taken_as_resolved": "1.45 J/m²"}, "contact potential": {"bar": "missed, with an error in a change of 0.41 eV, against a bar of 0.30 and 0.82 for predicting no change", "least_change_taken_as_resolved": "0.45 eV"}}}, "warnings": ["Nothing tests how far the two crystals would react in time, or whether this interface could be grown. Other faces, endings or oxygen contents can give very different values."], "substrate": {"formula": "TiSi2", "space_group": "Fddd", "lattice_lengths_A": [4.777, 8.226, 8.508], "face": "(111)", "cells_in_the_ending": 1, "outer_planes_before_relaxing": "Si, Si at 0.9 Å, Ti at 1.3 Å, Ti at 2.2 Å (the cut goes through a plane of Si₂, and leaves it partly filled, with Si)", "on_the_relaxed_bare_face": "each element's outermost atom lies at a depth of 0.0 Å for Si and 1.0 Å for Ti", "bare_work_function_eV": 4.59}, "film": {"formula": "TaRu", "space_group": "P4/mmm", "lattice_lengths_A": [3.042, 3.042, 3.378], "face": "(101)", "cells_in_the_ending": 1, "outer_planes_before_relaxing": "TaRu, TaRu at 2.3 Å", "on_the_relaxed_bare_face": "each element's outermost atom lies at a depth of 0.0 Å for Ta and 0.2 Å for Ru", "note": "The lattice lengths are the unstrained crystal's, and the bare levels the strained film's.", "bare_work_function_eV": 4.67}, "fit": "5 cells of TaRu(101) on 3 of TiSi₂(111), with [1-2-1] along [2-1-1], in 67.5 Å² and 132 atoms; the film is strained by +2.2% and −4.5% in the plane and +1.4% along its normal", "values": {"work_of_separation_J_per_m2": 3.83, "shortest_distance_across_A": 2.29, "contact_potential_eV": 0.09}, "standard_errors": {}, "definitions": {"work_of_separation_J_per_m2": "The energy to part the interface into two relaxed slabs, with the film still strained.", "shortest_distance_across_A": "The shortest distance between an atom of the substrate and one of the film.", "contact_potential_eV": "The film's work function less the substrate's, on the bare faces that join."}, "search": ["the learned potential PET-MAD, with D3's dispersion, relaxed 32 placings, and has a work of separation of 4.45 J/m² for this one", "TiSi₂ ends, before relaxing and in one cell of its face, in Si, Si at 0.9 Å, Ti at 1.3 Å, Ti at 2.2 Å (the cut goes through a plane of Si₂, and leaves it partly filled, with Si)", "TaRu ends, before relaxing and in one cell of its face, in TaRu, TaRu at 2.3 Å"], "other_endings": [], "bonding": "shortest distance across 2.29 Å (Ru–Si, the film's atom first); contacts within 1.17 times their covalent radii and 0.7 Å of both atoms' shortest: Ru–Si 13.3 per nm² at 2.29–2.99 Å, Ta–Si 14.8 per nm² at 2.44–2.95 Å, Ta–Ti 7.4 per nm² at 2.88–3.20 Å, Ru–Ti 1.5 per nm² at 3.02 Å", "structure": {"cell_A": [[5.956, 4.729, 0.0], [-8.313, 4.729, 0.0], [0.0, 0.0, 40.32]], "symbols": "Si Si Ti Ti Si Si Si Si Ti Ti Si Si Si Si Ti Ti Si Si Si Si Ti Ti Si Si Si Si Ti Ti Si Si Si Si Ti Ti Si Si Si Si Ti Ti Si Si Si Si Ti Ti Si Si Si Si Ti Ti Si Si Si Si Ti Ti Si Si Si Si Ti Ti Si Si Si Si Ti Ti Si Si Ta Ru Ta Ru Ta Ru Ta Ru Ta Ru Ta Ru Ta Ru Ta Ru Ta Ru Ta Ru Ta Ru Ta Ru Ta Ru Ta Ru Ta Ru Ta Ru Ta Ru Ta Ru Ta Ru Ta Ru Ta Ru Ta Ru Ta Ru Ta Ru Ta Ru Ta Ru Ta Ru Ta Ru Ta Ru Ta Ru", "substrate_atoms": 72, "positions_from_the_learned_potential_A": [[-1.16, 3.97, 6.65], [1.33, 6.76, 7.23], [-2.3, 9.04, 7.58], [-1.12, 6.27, 8.38], [-5.83, 3.76, 8.99], [1.29, 5.67, 9.72], [-2.34, 7.9, 9.99], [-1.18, 5.14, 10.97], [0.07, 7.31, 11.28], [-2.32, 9.24, 12.18], [-2.3, 6.72, 12.51], [-5.87, 3.9, 13.44], [0.02, 6.13, 13.72], [-2.36, 8.04, 14.65], [-2.34, 5.52, 14.97], [0.03, 7.46, 15.87], [0.08, 4.9, 16.15], [-2.29, 6.87, 17.12], [-7.13, 4.36, 17.46], [0.0, 6.31, 18.09], [-4.69, 3.76, 18.88], [-2.34, 5.74, 19.5], [-1.1, 7.92, 19.92], [0.11, 5.77, 20.31], [-5.92, 3.97, 6.65], [-3.42, 6.76, 7.23], [1.26, 4.31, 7.58], [-5.88, 6.27, 8.38], [3.68, 3.76, 8.99], [-3.47, 5.67, 9.72], [1.22, 3.17, 9.99], [-5.94, 5.14, 10.97], [-4.68, 7.31, 11.28], [1.24, 4.51, 12.18], [1.26, 1.99, 12.51], [3.64, 3.9, 13.44], [-4.74, 6.13, 13.72], [1.2, 3.32, 14.65], [-7.09, 5.52, 14.97], [-4.73, 7.45, 15.88], [-4.69, 4.89, 16.14], [1.25, 2.12, 17.17], [2.35, 4.35, 17.38], [-4.74, 6.23, 18.09], [-3.53, 8.45, 18.73], [1.14, 1.0, 19.65], [2.36, 3.26, 20.01], [-4.72, 6.07, 20.37], [3.59, 3.97, 6.65], [0.13, 2.03, 7.23], [-3.5, 4.31, 7.58], [-2.32, 1.54, 8.38], [-1.08, 3.76, 8.99], [0.09, 0.94, 9.72], [-3.54, 3.17, 9.99], [3.57, 5.14, 10.97], [-1.13, 2.58, 11.28], [-3.52, 4.51, 12.18], [-3.49, 1.99, 12.51], [-1.12, 3.9, 13.44], [-1.18, 1.4, 13.72], [-3.56, 3.32, 14.65], [2.42, 5.52, 14.97], [-1.16, 2.71, 15.9], [4.84, 4.9, 16.21], [-3.49, 2.15, 17.16], [-2.38, 4.35, 17.41], [-1.2, 1.54, 18.26], [0.03, 3.76, 18.72], [2.42, 5.65, 19.5], [-2.43, 3.26, 20.1], [-1.25, 1.1, 20.63], [-1.83, 7.82, 33.67], [0.06, 5.94, 33.45], [0.45, 7.36, 31.35], [-2.22, 6.38, 31.45], [-1.34, 7.69, 29.06], [0.55, 5.8, 29.06], [1.31, 7.32, 26.7], [-1.17, 6.21, 26.55], [-0.77, 7.73, 24.26], [1.15, 5.62, 24.42], [1.75, 6.94, 21.97], [-0.99, 6.08, 22.3], [1.97, 4.03, 33.67], [-4.46, 6.88, 33.45], [4.25, 3.57, 31.35], [1.58, 2.6, 31.45], [2.45, 3.9, 29.06], [-3.96, 6.74, 29.06], [-3.26, 7.84, 26.83], [2.3, 2.4, 26.93], [3.03, 3.52, 24.63], [-3.2, 6.55, 24.25], [-3.0, 7.91, 21.74], [2.76, 2.21, 22.4], [-2.55, 4.98, 33.67], [-0.66, 3.1, 33.45], [-0.27, 4.52, 31.35], [-2.93, 3.54, 31.45], [-2.06, 4.85, 29.06], [-0.17, 2.96, 29.06], [0.58, 4.38, 26.82], [-1.93, 3.33, 26.65], [-1.39, 4.7, 24.44], [0.45, 2.75, 24.62], [0.94, 4.05, 22.11], [-1.5, 3.05, 22.4], [1.25, 1.2, 33.67], [-5.18, 4.05, 33.45], [-4.78, 5.47, 31.35], [-7.45, 4.49, 31.45], [-6.58, 5.8, 29.06], [-4.68, 3.9, 29.06], [-3.9, 5.21, 26.72], [-6.7, 4.3, 26.87], [-5.83, 5.5, 24.66], [-3.91, 3.69, 24.26], [-3.37, 4.96, 22.07], [-5.98, 4.13, 21.9], [-3.27, 2.14, 33.67], [4.57, 4.99, 33.45], [-0.99, 1.68, 31.35], [2.3, 5.43, 31.45], [-2.78, 2.01, 29.06], [5.07, 4.85, 29.06], [-0.23, 1.39, 26.86], [3.17, 5.21, 26.75], [-2.23, 1.77, 24.5], [5.51, 4.63, 24.71], [0.36, 1.01, 22.58], [3.45, 5.01, 22.48]], "relaxed_positions_A": [[-1.16, 3.97, 6.65], [1.33, 6.76, 7.23], [-2.3, 9.04, 7.58], [-1.12, 6.27, 8.38], [-5.83, 3.76, 8.99], [1.29, 5.67, 9.72], [-2.34, 7.9, 9.99], [-1.18, 5.14, 10.97], [0.07, 7.31, 11.28], [-2.32, 9.24, 12.18], [-2.3, 6.72, 12.51], [-5.87, 3.9, 13.44], [0.02, 6.13, 13.72], [-2.36, 8.04, 14.65], [-2.34, 5.52, 14.97], [0.02, 7.45, 15.89], [0.07, 4.9, 16.18], [-2.3, 6.88, 17.14], [-7.13, 4.35, 17.51], [-0.01, 6.29, 18.15], [-4.71, 3.75, 18.9], [-2.33, 5.71, 19.55], [-1.09, 7.91, 20.01], [0.12, 5.72, 20.37], [-5.92, 3.97, 6.65], [-3.42, 6.76, 7.23], [1.26, 4.31, 7.58], [-5.88, 6.27, 8.38], [3.68, 3.76, 8.99], [-3.47, 5.67, 9.72], [1.22, 3.17, 9.99], [-5.94, 5.14, 10.97], [-4.68, 7.31, 11.28], [1.24, 4.51, 12.18], [1.26, 1.99, 12.51], [3.64, 3.9, 13.44], [-4.74, 6.13, 13.72], [1.2, 3.32, 14.65], [-7.09, 5.52, 14.97], [-4.73, 7.44, 15.9], [-4.69, 4.89, 16.16], [1.23, 2.12, 17.18], [2.37, 4.32, 17.44], [-4.72, 6.23, 18.13], [-3.52, 8.44, 18.79], [1.15, 0.99, 19.72], [2.41, 3.29, 20.13], [-4.68, 6.07, 20.4], [3.59, 3.97, 6.65], [0.13, 2.03, 7.23], [-3.5, 4.31, 7.58], [-2.32, 1.54, 8.38], [-1.08, 3.76, 8.99], [0.09, 0.94, 9.72], [-3.54, 3.17, 9.99], [3.57, 5.14, 10.97], [-1.13, 2.58, 11.28], [-3.52, 4.51, 12.18], [-3.49, 1.99, 12.51], [-1.12, 3.9, 13.44], [-1.18, 1.4, 13.72], [-3.56, 3.32, 14.65], [2.42, 5.52, 14.97], [-1.17, 2.71, 15.91], [4.83, 4.9, 16.24], [-3.51, 2.15, 17.17], [-2.38, 4.33, 17.45], [-1.21, 1.53, 18.32], [0.01, 3.73, 18.76], [2.41, 5.65, 19.53], [-2.48, 3.25, 20.16], [-1.24, 1.08, 20.68], [-1.65, 7.69, 33.73], [0.24, 5.81, 33.51], [0.64, 7.23, 31.42], [-2.03, 6.25, 31.51], [-1.16, 7.56, 29.12], [0.74, 5.67, 29.12], [1.31, 7.27, 26.74], [-1.19, 6.12, 26.73], [-0.75, 7.69, 24.36], [1.12, 5.58, 24.51], [1.72, 6.92, 22.02], [-1.0, 6.04, 22.34], [2.15, 3.91, 33.73], [-4.28, 6.76, 33.51], [4.43, 3.45, 31.42], [1.76, 2.47, 31.51], [2.64, 3.78, 29.12], [-3.78, 6.62, 29.12], [-3.29, 7.79, 26.86], [2.3, 2.32, 27.0], [3.0, 3.48, 24.69], [-3.21, 6.53, 24.34], [-3.02, 7.87, 21.8], [2.71, 2.18, 22.41], [-2.37, 4.86, 33.73], [-0.48, 2.98, 33.51], [-0.08, 4.4, 31.42], [-2.75, 3.42, 31.51], [-1.88, 4.73, 29.12], [0.02, 2.83, 29.12], [0.6, 4.3, 26.87], [-1.94, 3.27, 26.78], [-1.43, 4.69, 24.53], [0.39, 2.72, 24.68], [0.92, 4.05, 22.25], [-1.48, 3.01, 22.42], [1.43, 1.07, 33.73], [-5.0, 3.92, 33.51], [-4.6, 5.34, 31.42], [-7.27, 4.36, 31.51], [-6.4, 5.67, 29.12], [-4.5, 3.78, 29.12], [-3.93, 5.17, 26.75], [-6.71, 4.22, 26.96], [-5.86, 5.47, 24.71], [-3.92, 3.65, 24.36], [-3.39, 4.95, 22.15], [-6.01, 4.09, 21.99], [-3.09, 2.02, 33.73], [4.75, 4.87, 33.51], [-0.8, 1.56, 31.42], [2.48, 5.31, 31.51], [-2.6, 1.89, 29.12], [5.25, 4.73, 29.12], [-0.21, 1.33, 26.91], [3.17, 5.15, 26.86], [-2.26, 1.73, 24.58], [5.52, 4.6, 24.77], [0.38, 0.98, 22.65], [3.45, 4.99, 22.53]], "largest_force_eV_per_A": 0.078}, "run_times": ["structure search with the learned potential PET-MAD and D3 (132 atoms): 391 s on 16 vCPUs (AMD EPYC).", "r²SCAN+rVV10 relaxation of a slab in our DFT code, 3 runs (60 to 132 atoms): 57 to 467 s each on 16 vCPUs (AMD EPYC, Intel Xeon).", "r²SCAN+rVV10 single point of a slab in our DFT code, 3 runs (60 to 132 atoms): 52 to 683 s each on 16 vCPUs (AMD EPYC, Intel Xeon)."]}